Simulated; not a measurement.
{"formula": "BaPt2Cu3", "space_group": "P6/mmm", "property": "electric field gradients and quadrupole couplings", "method": {"name": "r²SCAN", "program": "dft", "known_error": "These runs use's own PAW data, which differ from the ground state's."}, "notes": ["The gradients are for atoms at rest. Vzz is the tensor's principal value of largest size. A coupling is the size of eQVzz/h, for the isotope's tabulated quadrupole moment Q (Stone, IAEA, INDC(NDS)-0833, 2021).", "Spin–orbit coupling is left out, which can move the gradients at and beside Pt. In our tests it moved some heavy elements' by next to nothing, and Bi's in Bi₂Se₃ by over half.", "We haven't compared a gradient at Pt with measurement, so the known error doesn't cover it."], "caution": "Some of these results are doubtful; see the notes after them.", "structure": {"cell": {"a": 5.516, "c": 4.068}, "sites": [["Ba", "1a", 0, 0, 0], ["Pt", "2c", "1/3", "2/3", 0], ["Cu", "3g", 0.5, 0, 0.5]], "relaxed_in": "r²SCAN", "starting_structure": "a guess, made by putting other elements into a known structure and scaling its cell"}, "values": {"sites": {"Ba": {"Vzz_1e21_V_per_m2": 19.0, "asymmetry": 0.0, "isotope": "137Ba", "quadrupole_coupling_size_MHz": 109, "highest_NQR_line_MHz": 54.3}, "Pt": {"Vzz_1e21_V_per_m2": -19.5, "asymmetry": 0.0, "Vzz_axis": "along c"}, "Cu": {"Vzz_1e21_V_per_m2": 6.57, "asymmetry": 0.16, "isotope": "63Cu", "quadrupole_coupling_size_MHz": 34.9, "highest_NQR_line_MHz": 17.5}}}, "ground_state": {"method": "r²SCAN", "program": "dft", "energy_above_hull_meV_per_atom": 130, "magnetic_order": "none"}, "notes_on_the_results": {"notes": ["By Löwdin's projections in the DFT code, Pt's d orbitals hold 9.25 electrons, and dxy + dx²−y² − (dxz + dyz)/2 − dz² is +0.07, with z along the axis of Vzz. These counts move charge from anions to cations, so they compare only between sites with like neighbours, and to about 0.03 electron. A positive imbalance makes Vzz more positive, but uneven p orbitals, which aren't counted, often outweigh it.", "The gradient at Pt is what is left of large parts that cancel.", "At Ba and Cu, a coarser mesh of k-points may change the gradient by up to a quarter, or by 0.04 × 10²¹ V/m² where it is small."]}, "run_times": {"this_property": ["r²SCAN single point with electric field gradients (6 atoms, 4,500 k-points): 49 s on 4 vCPUs (Intel Xeon).", "r²SCAN single point with electric field gradients on a coarser k-mesh as a check (6 atoms, 2,304 k-points): 16 s on 4 vCPUs (Intel Xeon).", "r²SCAN single point (6 atoms, 972 k-points): 14 s on 4 vCPUs (AMD EPYC).", "Together these used 5.3 vCPU-minutes."]}}